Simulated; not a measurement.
{"formula": "Y3InC", "space_group": "Pm-3m", "property": "orbital make-up of the electronic states", "method": {"name": "r²SCAN, with Löwdin's projections of the states", "program": "our DFT code", "known_error": "In our tests on 61 crystals, our DFT code and VASP agreed within 0.05 eV on a centre and 1 point on a share nine times in ten, but another choice of orbitals often changes a share by 10 to 60% of itself, and typically moves a centre by 0.1 eV, or by 0.3 for an early metal's d and 0.7 for a metal's p."}, "notes": ["Our DFT code projects the states on free atoms' orbitals, made orthogonal by Löwdin's method, and our own script averages over energy, so counts and shares are approximate.", "A shell's centre is the mean energy of the middle 80% of its filled states, over all its element's atoms, and its marks are the means around their 10% and 90% points. Its count includes its share of the bonds, so a formally empty shell has one too.", "Energies are from the Fermi level, and states are counted down to −17 eV. A shell may have gaps between its marks, so its centre is a mean and needn't be a level. Weight in a distant band can pull a mark far out, and the centre too.", "Densities of states are of both spins, and are converged to about 5%, except beside narrow peaks and in dips. Those at the Fermi level are averaged over about 0.1 eV, so beside a steep edge they take in its tail.", "The rest of the states lies in shells that aren't named, such as most elements' outer s, or in no orbital, as between the atoms. Most metals' empty p shells aren't projected on, so their neighbours' counts and shares take in part of that weight.", "The d shell of Y is wide enough to take in part of the neighbours' states, so its weight in the filled states and at the Fermi level can be too high.", "These states are calculated without spin–orbit coupling, which would split In 5p."], "caution": "The crystal's structure or ground state is in some doubt; see the notes after the results.", "values": {"filled_shells": {"Y 4d": {"electrons_per_atom": 1.9, "centre_eV": null, "lower_mark_eV": null, "upper_mark_eV": -0.5}, "In 5s": {"electrons_per_atom": 1.2, "centre_eV": -5.3, "lower_mark_eV": -5.8, "upper_mark_eV": -4.1}, "In 5p": {"electrons_per_atom": 2.7, "centre_eV": -1.16, "lower_mark_eV": -2.8, "upper_mark_eV": -0.6}, "C 2p": {"electrons_per_atom": 3.4, "centre_eV": -1.93, "lower_mark_eV": -3.2, "upper_mark_eV": -0.9}}, "states_at_the_fermi_level_per_eV_per_atom": 0.067, "mean_states_per_eV_per_atom_in_ranges_from_the_fermi_level": {"−1.5 to 0 eV": 0.92, "−0.3 to 0 eV": 0.094, "0 to 0.3 eV": 0.14, "0 to 1.5 eV": 0.37}, "shares_at_the_fermi_level_percent": {"Y 4d": 86, "In 5p": 9, "C 2p": 2, "the rest": 3}, "states_at_the_fermi_level_per_eV_per_atom_of_its_element": {"Y 4d": 0.096, "In 5s": 0.001, "In 5p": 0.031, "C 2p": 0.005}}, "structure": {"cell": {"a": 4.919}, "sites": [["Y", "3c", 0, 0.5, 0.5], ["In", "1a", 0, 0, 0], ["C", "1b", 0.5, 0.5, 0.5]], "relaxed_in": "r²SCAN", "starting_structure": "a calculated one from the Materials Project"}, "ground_state": {"method": "r²SCAN", "program": "our DFT code", "energy_above_hull_meV_per_atom": 0, "magnetic_order": "none"}, "notes_on_the_results": {"notes": ["Part of Y 4d lies far down, among the s bands, which pull its lower mark down to −6.4 eV, and can pull its centre too, which comes out at −1.82 eV, so neither is given as a value.", "Within 1.5 eV of the Fermi level the density of states, per eV and atom and averaged over about 0.1 eV, is highest (1.71) at −0.70 eV. It stays above half of that from −1.48 to −0.48 eV. Within 1.5 eV of the Fermi level it is lowest (0.053) at −0.05 eV.", "The remaining notes are on the crystal's structure and ground state.", "The ground state's bands, in r²SCAN, touch or overlap only slightly, and that functional can close a real gap."]}, "run_times": {"this_property": ["Our DFT code, r²SCAN single point with density of states (5 atoms, 7×7×7 k-mesh, 14×14×14 k-mesh for the density of states): 6 s on 4 vCPUs (AMD EPYC)."]}}